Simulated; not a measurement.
{"formula": "Y3WB7", "space_group": "Cmcm", "property": "Seebeck coefficient against doping and temperature", "of": {"carriers": "holes"}, "method": {"name": "Boltzmann equation at a constant relaxation time, on r²SCAN's bands with spin–orbit coupling", "program": "The DFT code and BoltzTraP2 26.3.1", "known_error": "In our tests on six undoped semimetals at 300 K, it had the wrong sign in four, and missed the measured coefficients by 9 to 177 μV/K. In later tests with the DFT code on ScAs and WSi₂, whose bands overlap by over 1 eV, it had the right signs, and missed their small coefficients by up to 7 μV/K. Our only test on a doped crystal whose bands overlap by over 0.1 eV in r²SCAN was Cu₃SbSe₄, which is really a semiconductor, and there it missed measured coefficients by up to 340 μV/K. Our checks add no k-points between the lines that a note describes, so a value can occasionally be off by several times what they show, above all where many bands cross near an edge, as in a supercell."}, "notes": ["Each mass is that of one parabolic band with as many holes and the same conductivity or Seebeck coefficient. Those are of the holes alone, and count the undoped crystal's own among them.", "The values without an axis are for grains of all orientations side by side.", "While one sign of carrier conducts, the coefficient depends on how the relaxation time changes with energy, and not on its length. The second set of values has scattering in proportion to the density of states, which in doped crystals missed measurements by more, nearly always falling short, and sometimes had the wrong sign. Among undoped semimetals it had the measured sign in CoSi, NbP, NbAs, TaAs and ScAs, but on r²SCAN's bands not in Fe₂VAl.", "Doping only moves the Fermi level in the static crystal's bands, which is crude at 10²¹ per cm³. Phonon drag and polarons are left out, and whether the crystal can be so doped or so heated isn't calculated."], "caution": "Some of these results are doubtful; see the notes after them.", "values": {"net_doping_per_cm3": [1e+18, 1e+19, 1e+20, 1e+21], "seebeck_coefficient_microvolt_per_K": {"300 K": [-20, -19, -12, 45], "600 K": [-7, -7, -2, 39], "900 K": [-6, -6, -3, 24]}, "seebeck_coefficient_with_scattering_by_density_of_states_microvolt_per_K": {"300 K": [6, 7, 9, 1], "600 K": [3, 3, 4, -1], "900 K": [-3, -3, -3, -5]}, "seebeck_coefficient_by_axis_microvolt_per_K": {"a": {"300 K": [-21, -20, -12, 48], "600 K": [-7, -7, -1, 46], "900 K": [-6, -6, -2, 31]}, "b": {"300 K": [-15, -14, -9, 31], "600 K": [-9, -9, -5, 20], "900 K": [-13, -13, -11, 3]}, "c": {"300 K": [-24, -23, -16, 51], "600 K": [-6, -5, 0, 45], "900 K": [0, 1, 4, 29]}}, "conductivity_over_relaxation_time_1e18_per_ohm_m_s": {"300 K": [43, 43, 42, 60], "600 K": [53, 53, 53, 61], "900 K": [63, 63, 63, 66]}, "conductivity_over_relaxation_time_by_axis_1e18_per_ohm_m_s": {"a": {"300 K": [59, 59, 57, 86], "600 K": [76, 75, 75, 88], "900 K": [93, 93, 92, 98]}, "b": {"300 K": [36, 36, 35, 45], "600 K": [41, 41, 41, 44], "900 K": [46, 46, 46, 46]}, "c": {"300 K": [35, 35, 34, 48], "600 K": [43, 43, 43, 50], "900 K": [51, 51, 51, 54]}}, "undoped_seebeck_coefficient_microvolt_per_K": {"300 K": -20, "600 K": -7, "900 K": -6}, "undoped_seebeck_coefficient_with_scattering_by_density_of_states_microvolt_per_K": {"300 K": 6, "600 K": 3, "900 K": -3}, "undoped_seebeck_coefficient_by_axis_microvolt_per_K": {"a": {"300 K": -21, "600 K": -7, "900 K": -7}, "b": {"300 K": -15, "600 K": -9, "900 K": -13}, "c": {"300 K": -24, "600 K": -6, "900 K": 0}}, "undoped_conductivity_over_relaxation_time_1e18_per_ohm_m_s": {"300 K": 43, "600 K": 53, "900 K": 63}, "undoped_conductivity_over_relaxation_time_by_axis_1e18_per_ohm_m_s": {"a": {"300 K": 59, "600 K": 76, "900 K": 93}, "b": {"300 K": 36, "600 K": 41, "900 K": 46}, "c": {"300 K": 35, "600 K": 43, "900 K": 51}}, "undoped_carriers_of_each_sign_per_cm3": {"300 K": 2.8e+20, "600 K": 4.6e+20, "900 K": 7.4e+20}, "fermi_level_below_the_valence_band_top_eV": {"300 K": [0.16, 0.16, 0.17, 0.26], "600 K": [0.16, 0.16, 0.17, 0.24], "900 K": [0.16, 0.16, 0.17, 0.23]}, "conductivity_mass_in_electron_masses": {"300 K": [0.42, 0.42, 0.42, 0.49], "600 K": [0.5, 0.5, 0.51, 0.61], "900 K": [0.67, 0.67, 0.68, 0.78]}, "seebeck_mass_in_electron_masses": {"300 K": [1.5, 1.5, 1.5, 1.9], "600 K": [1.6, 1.6, 1.6, 1.7], "900 K": [1.6, 1.6, 1.6, 1.6]}, "highest_power_factor_over_relaxation_time_1e10_W_per_m_K2_s": {"300 K": 12, "600 K": 9.3, "900 K": 3.8}, "doping_at_that_power_factor_per_cm3": {"300 K": 1e+21, "600 K": 1e+21, "900 K": 1e+21}, "seebeck_coefficient_at_that_power_factor_microvolt_per_K": {"300 K": 45, "600 K": 39, "900 K": 24}, "overlap_of_these_bands_eV": 0.24}, "structure": {"cell": {"a": 3.468, "b": 15.999, "c": 9.483}, "sites": [["Y", "4c", 0, 0.2436, 0.25], ["Y", "8f", 0, 0.1066, 0.5602], ["W", "4c", 0, 0.0536, 0.25], ["B", "4c", 0, 0.4563, 0.25], ["B", "8f", 0, 0.2724, 0.5337], ["B", "8f", 0, 0.3655, 0.6473], ["B", "8f", 0, 0.4802, 0.5924]], "relaxed_in": "r²SCAN", "starting_structure": "a measured one from the Crystallography Open Database"}, "ground_state": {"method": "r²SCAN", "program": "dft", "energy_above_hull_meV_per_atom": 0, "magnetic_order": "none"}, "notes_on_the_results": {"notes": ["The undoped crystal's own electrons and holes change the coefficient by 10 μV/K or more up to 10²¹ per cm³ at 300 K, up to 10²¹ at 600 K and up to 10²¹ at 900 K, and the second set's often at heavier doping and lower temperature too. Those values, of which some even have their sign reversed, hang on the overlap, and on giving electrons and holes the same relaxation time. r²SCAN can close a real gap. HSE06 gives these bands no gap.", "The bands have an overlap of 0.24 eV, against an overlap of 0.25 eV without spin–orbit coupling. A narrow gap or an overlap can change much with the method, and these results with it.", "Within 0.3 eV of their top, the valence bands have maxima at a point near k = (0.03, 0.79, 0.19) (4 valleys), at a point near k = (0.18, 0.6, 0.06) (4 valleys, 0.11 eV lower), at a point near k = (0, 0, 0.27) (2 valleys, 0.18 eV lower), at the zone-boundary point k = (0, 1, 0) (one valley, 0.18 eV lower) and further off at other points. Here k is in the reciprocal axes of the conventional cell. Valleys with a barrier of under 15 meV between them count as one. Where two bands cross, the interpolation can make the crossing look like a valley.", "The sums count the calculated bands' states within 1.2 eV of the band edges, with BoltzTraP2's limit on the Fermi function's argument (fd._FD_XMAX) set to 60. For the second set, our script finds the mean squared velocity at each energy in bins of 0.005 meV, on up to eight randomly shifted k-meshes.", "BoltzTraP2 interpolated the bands from 2,381 k-points that symmetry leaves distinct, and misses further points near the edges by about 3 meV. The crystal's lattice planes lie up to 9.5 Å apart, so each k-point near a band edge was put on a line of 16 across the zone, at right angles to those planes. As a check, the sums were repeated with lines of half as many, and with a Fourier series that is smoother from one line to the next, and on a coarser mesh of the interpolated bands, each time with other random shifts. That changes the given tables of Seebeck coefficients and conductivities by 2% or less, with a coefficient's size taken as at least 86 μV/K and at most 500.", "If the real crystal has a gap, even HSE06 may leave it too narrow or closed, since the structure was relaxed without one, which can move the bonds that set it.", "The undoped values hang on the overlap, and the coefficient above all on the assumption that electrons and holes have the same relaxation time. At 300 and 600 K the two sets disagree even in its sign, so the bands alone don't settle it.", "The highest power factor is sought among the dopings of 10¹⁷ to 10²¹ per cm³ that give the coefficient the carriers' own sign, and leave the Fermi level within 0.5 eV of the overlap. At 300, 600 and 900 K it is still rising at one of those limits. At 300, 600 and 900 K its coefficient is under 100 μV/K in size, so the carriers' own conduction of heat would leave a poor thermoelectric."]}, "run_times": {"this_property": ["r²SCAN+SOC single point with band energies, 11 runs (22 atoms, 240 k-points): from 40 s (bands at 45 k-points) to 4.9 min (bands at 239 k-points) on 16 vCPUs, summing to 26 min.", "BoltzTraP2, band interpolation and Boltzmann transport, 4 runs (22 atoms, 10 bands): from 67 s to 2.3 min (both of those: 2,381 irreducible k-points) on 4 vCPUs (AMD EPYC), summing to 7.0 min.", "BoltzTraP2, band interpolation and search for valleys (22 atoms, 10 bands, 710 irreducible k-points): 24 s on 4 vCPUs (AMD EPYC).", "Together these used 7.5 vCPU-hours."]}}